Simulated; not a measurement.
{"formula": "RaPb5Br12", "space_group": "C2/m", "property": "relaxed structure and formation energy", "method": {"name": "r²SCAN+rVV10", "program": "dft", "known_error": "On layered crystals in our tests, it missed measured formation enthalpies by 0.08 eV per atom and volumes by 1.9% on average."}, "notes": ["The values with spin–orbit coupling rest on a further run, with no atom moved. All the others leave it out. In our tests on four compounds of Pb, formation energies lay 0.12 eV per atom below measured enthalpies on average without the coupling, and 0.03 below with it.", "The hull is built from a list of measured and predicted phases of these elements, in the same method. Most of those were relaxed by a learned potential and then loosely by DFT, which in a few left the potential's cell as it was.", "Without spin–orbit coupling, which lowers free atoms of Tl, Pb, Bi and Po, the cohesive energy is too high.", "A label such as Pb1 counts that element's sites, in the structure's order.", "The formation energy is relative to bcc Ra, fcc Pb and solid Br₂.", "Our list of phases has no other structure of this formula, so none was compared.", "Nearly all the compounds of Ra from which the hull is built are copies of like elements' compounds, so a missing competing phase is likelier than usual.", "Radium has no stable isotope, so this crystal is radioactive.", "Without spin–orbit coupling, the gap in r²SCAN+rVV10 of a halide of Tl or Pb is typically about 10% too narrow.", "With spin–orbit coupling a gap in r²SCAN+rVV10 is usually too narrow, so it needn't be nearer the real one than the gap without."], "caution": "Some of these results are doubtful; see the notes after them.", "structure": {"cell": {"a": 7.886, "b": 13.655, "c": 12.409, "beta": 102.24}, "sites": [["Ra", "2a", 0, 0, 0], ["Pb", "2d", 0, 0.5, 0.5], ["Pb", "4g", 0, 0.3334, 0], ["Pb", "4h", 0, 0.1666, 0.5], ["Br", "4i", 0.1232, 0, 0.3663], ["Br", "4i", 0.3129, 0, 0.8626], ["Br", "8j", 0.1236, 0.3328, 0.3725], ["Br", "8j", 0.2252, 0.1794, 0.1372]], "relaxed_in": "r²SCAN+rVV10", "before_relaxation": {"source": "a guess, made by putting other elements into another crystal's structure, with its cell estimated from like compounds, by learned potentials and a fit to DFT's volumes", "space_group": "C2/m", "cell": {"a": 7.835, "b": 13.644, "c": 13.549, "beta": 90.28}, "sites": [["Ra", "2a", 0, 0, 0], ["Pb", "2d", 0, 0.5, 0.5], ["Pb", "4g", 0, 0.3333, 0], ["Pb", "4h", 0, 0.167, 0.5], ["Br", "4i", 0.1647, 0, 0.3805], ["Br", "4i", 0.3602, 0, 0.8744], ["Br", "8j", 0.165, 0.3335, 0.3817], ["Br", "8j", 0.1799, 0.1798, 0.1251]]}}, "values": {"formation_energy_eV_per_atom": -1.232, "energy_above_hull_meV_per_atom": 66, "cohesive_energy_eV_per_atom": 3.17, "band_gap_eV": 2.68, "density_g_per_cm3": 5.65, "volume_Å3_per_atom": 36.27, "magnetic_order": "none", "formation_energy_with_spin_orbit_eV_per_atom": -1.152, "band_gap_with_spin_orbit_eV": 2.14, "dimensions_of_bonding": 2, "is_polar": false, "nearest_neighbours_Å": {"Pb–Br": 3.03, "Ra–Br": 3.28}, "neighbours": {"Ra": "6 Br at 3.28 Å [RaBr₆ octahedron, angles 83 to 97°]", "Pb1 and Pb3": "6 Br at 3.04 to 3.09 Å [PbBr₆ octahedron, angles 83 to 97°]", "Pb2": "6 Br at 3.03 Å [PbBr₆ octahedron, angles 83 to 93°]", "Br1": "3 Pb (1 at 3.08 and 2 at 3.09 Å)", "Br2 and Br4": "2 Pb at 3.03 Å and 1 Ra at 3.28 Å", "Br3": "3 Pb (1 at 3.04 and 2 at 3.05 Å)"}, "lowest_mixture_of_other_formulas": [{"formula": "PbBr2", "space_group": "Pnma", "share_of_atoms": 0.833, "formation_energy_eV_per_atom": -1.055, "structure_is_from": "the Materials Project"}, {"formula": "RaBr2", "space_group": "Pnma", "share_of_atoms": 0.167, "formation_energy_eV_per_atom": -2.511, "structure_is_by_analogy": true}], "energy_above_that_mixture_meV_per_atom": 66}, "notes_on_the_results": {"notes": ["DFT reaches this structure both by itself and after a learned potential has taken the relaxation's first steps. No distortion of lower symmetry was looked for, except any that an order of spins or orbitals brings, so the crystal may be unstable against one.", "Through its 6 Br, Ra shares edges with 6 Pb. Through their 6 Br, Pb1 and Pb3 each share edges with 6 Pb. Through its 6 Br, Pb2 shares edges with 3 Ra and 3 Pb.", "The strongest bonds, judged by their lengths, form layers, and the shortest contact between those is Br–Br at 3.81 Å.", "No moments survive from a start with parallel spins.", "Whether the band gap is direct is left open, since the calculated cell is nearly 3 copies of a smaller one, whose bands it folds together."]}, "run_times": {"relaxation_and_ground_state": ["The learned potential PET-MAD, first guess at the structure, which DFT may not use (18 atoms): 11 s on 4 vCPUs (AMD EPYC).", "r²SCAN+rVV10 single point, 2 runs (18 atoms, 18 k-points, spin-polarised): 46 to 63 s each on 16 vCPUs (Intel Xeon).", "r²SCAN+rVV10 single point (18 atoms, 12 k-points): 49 s on 4 vCPUs (Intel Xeon).", "r²SCAN+rVV10 relaxation, 4 runs (18 atoms): from 26 s (12 k-points, 4 steps) to 3.5 min (12 k-points, 11 steps) on 16 vCPUs, summing to 6.8 min.", "r²SCAN+rVV10 single point with band energies, 4 runs (18 atoms, 18 k-points): from 10 s (bands at 11 k-points) to 67 s (bands at 62 k-points) on 16 vCPUs, summing to 1.9 min.", "r²SCAN+rVV10+SOC single point with band energies, 2 runs (18 atoms, 12 k-points): 1.8 min (bands at 14 k-points) and 19 min (with a search for the band edges over many further k-points) on 16 vCPUs (Intel Xeon).", "Together these used 8.5 vCPU-hours."]}}